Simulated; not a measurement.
{"formula": "Sr2AuIn3", "space_group": "Fmmm", "property": "relaxed structure and formation energy", "method": {"name": "r²SCAN", "program": "dft", "known_error": "On alloys and other crystals with few anions or none in our tests, it missed measured formation enthalpies by 0.05 eV per atom and volumes by 1.5% on average. Its competing phases and elements may have used any of our builds. Put on one zero, their energies agreed within 0.13 meV per atom in nine of ten, but about one magnetic run in fifty ended in another state."}, "notes": ["A learned potential took the relaxation's first steps, and DFT finished it. No distortion of lower symmetry was looked for, except any that an order of spins or orbitals brings, so the crystal may be unstable against one.", "The values with spin–orbit coupling rest on a further run, with no atom moved. All the others leave it out.", "The hull is built from a list of measured and predicted phases of these elements, in the same method. Most of those were relaxed by a learned potential and then loosely by DFT, which in a few left the potential's cell as it was.", "In our tests the cohesive energies of 22 transition metals missed by 0.4 eV per atom on average, and a compound carries its elements' errors in proportion.", "The states at the Fermi level are averaged over about 0.1 eV.", "A label such as Sr1 counts that element's sites, in the structure's order.", "The formation energy is relative to fcc Sr (ferromagnetic in r²SCAN, unlike the real metal; the moments lower that metal by about 8 meV per Sr atom), fcc Au and tetragonal In."], "caution": "Some of these results are doubtful; see the notes after them.", "structure": {"cell": {"a": 8.025, "b": 9.947, "c": 17.209}, "sites": [["Sr", "8f", 0.25, 0.25, 0.25], ["Sr", "8g", 0.2439, 0, 0], ["Au", "8i", 0, 0, 0.1673], ["In", "8i", 0, 0, 0.3295], ["In", "16m", 0, 0.2449, 0.0856]], "relaxed_in": "r²SCAN", "before_relaxation": {"source": "a calculated one from the Alexandria database", "space_group": "Fmmm", "cell": {"a": 8.068, "b": 10.012, "c": 17.349}, "sites": [["Sr", "8f", 0.25, 0.25, 0.25], ["Sr", "8g", 0.2449, 0, 0], ["Au", "8i", 0, 0, 0.1671], ["In", "8i", 0, 0, 0.3296], ["In", "16m", 0, 0.2447, 0.0854]]}}, "values": {"formation_energy_eV_per_atom": -0.631, "energy_above_hull_meV_per_atom": 52, "cohesive_energy_eV_per_atom": 3.0, "band_gap_eV": 0.0, "states_at_fermi_level_per_eV_per_atom": 0.4, "unenhanced_sommerfeld_coefficient_mJ_per_K2_per_mol_of_atoms": 0.95, "density_g_per_cm3": 6.93, "volume_Å3_per_atom": 28.62, "magnetic_order": "none", "formation_energy_with_spin_orbit_eV_per_atom": -0.638, "band_gap_with_spin_orbit_eV": 0.0, "states_at_fermi_level_with_spin_orbit_per_eV_per_atom": 0.39, "dimensions_of_bonding": 3, "is_polar": false, "nearest_neighbours_Å": {"Au–In": 2.79, "Sr–In": 3.45}, "neighbours": {"Sr1": "8 In (4 at 3.47 and 4 at 3.48 Å), 4 Au at 3.50 Å and 2 Sr at 4.01 Å", "Sr2": "10 In (4 at 3.45 and 6 at 3.58 Å), 2 Au at 3.48 Å and 2 Sr at 3.92 and 4.11 Å", "Au": "3 In (1 at 2.79 and 2 at 2.81 Å) and 6 Sr (2 at 3.48 and 4 at 3.50 Å)", "In1": "1 Au at 2.79 Å, 2 In at 2.93 Å and 6 Sr (4 at 3.48 and 2 at 3.58 Å)", "In2": "1 Au at 2.81 Å, 2 In at 2.93 and 2.95 Å and 6 Sr (2 at 3.45, 2 at 3.47 and 2 at 3.58 Å)"}, "lowest_mixture_of_other_formulas": [{"formula": "SrIn2", "space_group": "P6_3/mmc", "share_of_atoms": 0.5, "formation_energy_eV_per_atom": -0.621, "structure_is_from": "the Materials Project"}, {"formula": "SrAuIn", "space_group": "Pnma", "share_of_atoms": 0.5, "formation_energy_eV_per_atom": -0.745, "structure_is_from": "the Materials Project"}], "energy_above_that_mixture_meV_per_atom": 52}, "notes_on_the_results": {"notes": ["Another structure of this formula, one from Alexandria in space group Cm, lies 32 meV per atom below the crystal. That structure has a formation energy of −0.662 eV per atom and 28.2 Å³ per atom, and is listed with 6 atoms in its primitive cell. On its own mesh of k-points, that structure's gap is zero in r²SCAN.", "No moments survive from a start with parallel spins."]}, "run_times": {"relaxation_and_ground_state": ["The learned potential PET-MAD, first guess at the structure, which DFT may not use (12 atoms): 11 s on 4 vCPUs (AMD EPYC).", "r²SCAN single point, 3 runs (12 atoms): from 23 s (96 k-points, light settings) to 39 s (96 k-points, spin-polarised, light settings) on 4 vCPUs (Intel Xeon), summing to 90 s.", "r²SCAN single point (12 atoms, 252 k-points): 15 s on 16 vCPUs (Intel Xeon).", "r²SCAN relaxation, 2 runs (12 atoms, 5 steps): 12 s (128 k-points) and 32 s (252 k-points) on 16 vCPUs (Intel Xeon).", "r²SCAN single point with band energies (12 atoms, 147 k-points, bands at 137 k-points): 29 s on 16 vCPUs (Intel Xeon).", "r²SCAN single point with density of states (12 atoms, 63 k-points, 504-point k-mesh for the density of states): 12 s on 16 vCPUs (AMD EPYC).", "r²SCAN+SOC single point with density of states (12 atoms, 63 k-points, 504-point k-mesh for the density of states): 63 s on 16 vCPUs (Intel Xeon).", "Together these used 50 vCPU-minutes."]}}